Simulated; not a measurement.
{"formula": "Sc2MgS", "space_group": "R-3m", "property": "relaxed structure and formation energy", "method": {"name": "r²SCAN", "program": "dft", "known_error": "On compounds other than oxides and halides in our tests, it missed measured formation enthalpies by 0.06 eV per atom and volumes by 1.6% on average. Its competing phases and elements may have used any of our builds. Put on one zero, their energies agreed within 0.13 meV per atom in nine of ten, but about one magnetic run in fifty ended in another state."}, "notes": ["A learned potential took the relaxation's first steps, and DFT finished it. No distortion of lower symmetry was looked for, except any that an order of spins or orbitals brings, so the crystal may be unstable against one.", "The hull is built from a list of measured and predicted phases of these elements, in the same method. Most of those were relaxed by a learned potential and then loosely by DFT, which in a few left the potential's cell as it was.", "In our tests the cohesive energies of 22 transition metals missed by 0.4 eV per atom on average, and a compound carries its elements' errors in proportion.", "The states at the Fermi level are averaged over about 0.1 eV.", "The formation energy is relative to hcp Sc (ferromagnetic in r²SCAN, unlike the real metal; the moments lower that metal by about 40 meV per Sc atom), hcp Mg and orthorhombic S₈.", "Our list of phases has no other structure of this formula, so none was compared."], "values": {"formation_energy_eV_per_atom": -1.044, "energy_above_hull_meV_per_atom": 37, "cohesive_energy_eV_per_atom": 4.22, "band_gap_eV": 0.0, "states_at_fermi_level_per_eV_per_atom": 0.7, "unenhanced_sommerfeld_coefficient_mJ_per_K2_per_mol_of_atoms": 1.65, "density_g_per_cm3": 2.82, "volume_Å3_per_atom": 21.5, "magnetic_order": "none", "dimensions_of_bonding": 3, "is_polar": false, "nearest_neighbours_Å": {"Sc–S": 2.53, "Sc–Mg": 3.22}, "neighbours": {"Sc": "3 S at 2.53 Å, 3 Mg at 3.22 Å and 9 Sc (6 at 3.52 and 3 at 3.64 Å)", "Mg": "6 Sc at 3.22 Å and 6 Mg at 3.52 Å [cuboctahedron]", "S": "6 Sc at 2.53 Å [SSc₆ octahedron]"}, "lowest_mixture_of_other_formulas": [{"formula": "ScMg", "space_group": "Pm-3m", "share_of_atoms": 0.5, "formation_energy_eV_per_atom": -0.039, "structure_is_from": "the Materials Project"}, {"formula": "ScS", "space_group": "P6_3/mmc", "share_of_atoms": 0.5, "formation_energy_eV_per_atom": -2.123, "structure_is_by_analogy": true}], "energy_above_that_mixture_meV_per_atom": 37}, "structure": {"cell": {"a": 3.52, "c": 24.052}, "sites": [["Sc", "6c", 0, 0, 0.2293], ["Mg", "3a", 0, 0, 0], ["S", "3b", 0, 0, 0.5]], "relaxed_in": "r²SCAN", "before_relaxation": {"source": "a calculated one from the Alexandria database", "space_group": "R-3m", "cell": {"a": 3.525, "c": 24.028}, "sites": [["Sc", "6c", 0, 0, 0.2293], ["Mg", "3a", 0, 0, 0], ["S", "3b", 0, 0, 0.5]]}}, "notes_on_the_results": {"notes": ["Through its 3 S, Sc shares edges with 3 Sc, and corners with 9 Sc (Sc–S–Sc 88 to 180°). That count leaves out Mg.", "The relaxed crystal is itself among the listed phases, one from Alexandria.", "No lower state came from starting with parallel or opposed spins."]}, "run_times": {"relaxation_and_ground_state": ["The learned potential PET-MAD, first guess at the structure, which DFT may not use (4 atoms): 14 s on 4 vCPUs (AMD EPYC).", "r²SCAN single point, 10 runs: from 5 s (4 atoms, 432 k-points, light settings) to 15 s (8 atoms, 200 k-points, spin-polarised, light settings) on 4 vCPUs (AMD EPYC), summing to 81 s.", "r²SCAN single point (8 atoms, 216 k-points, spin-polarised, light settings): 7 s on 16 vCPUs (AMD EPYC).", "r²SCAN relaxation (4 atoms, 512 k-points, 4 steps): 9 s on 4 vCPUs (AMD EPYC).", "r²SCAN relaxation (4 atoms, 2,700 k-points, 5 steps): 13 s on 16 vCPUs (AMD EPYC).", "r²SCAN single point with band energies (4 atoms, 578 k-points, bands at 267 k-points): 10 s on 4 vCPUs (AMD EPYC).", "Together these used 13 vCPU-minutes."]}}